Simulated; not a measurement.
{"title": "The binding of Mg–N pairs in Mo", "host": {"structure": "body-centred cubic", "space_group": "Im-3m (229)", "sites_in_the_supercell": 108, "its_shortest_side_Å": 13.4}, "method": "Plane-wave PAW DFT in VASP 6.6.1, at 0 K and with no zero-point energy, in one periodic supercell of the ideal crystal. The learned potential PET-MAD proposed starts, and r²SCAN relaxed them. PBEsol and RPBE are single points on those structures, scaled to each one's own volume, and might themselves prefer others. All three share r²SCAN's corrections for a denser k-mesh and for elastic images. Relaxations were at a fixed lattice, at 420 eV on a 2×2×2 Γ-centred mesh. The pairs' began shaken, and any symmetry that they nearly ended with was then made exact. The guests' values are from final single points at 500 eV, on a 3×3×3 Γ-centred mesh, with Gaussian smearing of 0.2 eV extrapolated to none. The denser mesh is 5×5×5 Γ-centred, with r²SCAN's density held, so VASP warns of its stress and forces, which aren't used. The potential relaxed 37 placings of the pair, and r²SCAN 3 of those: the nearest few, and the potential's lowest. So a lower form, or a bound one further apart, can have been missed. Sites are compared without the correction for images, with a replaced atom going to the bulk. No run with a guest had spin.", "definitions": "A binding energy is the total energy of the two lone guests' cells, less that of the pair's cell and the perfect one, so it's positive where they attract. It's corrected for each cell's elastic energy with its periodic images, by point dipoles in an anisotropic continuum, from r²SCAN's stresses and stiffness in all three methods. Each guest is on the site that r²SCAN found lowest for it alone, of those listed as tried, and may shift in a pair. Only the lowest place of each sort is given, and another, such as a second kind of void, can lie within 0.03 eV. The host lacks only the atoms that the guests replace. No further vacancy, antisite or third guest takes part, and nothing precipitates, though any of those may lie far lower. Spins are collinear, with no spin–orbit coupling. A relaxation volume is that by which the free crystal would swell, and a moment is that in the atom's own sphere. A guest's neighbours are the host's atoms up to 0.35 Å beyond its nearest. A lone guest's offset of under 0.1 Å from its site may only be left from a shaken start.", "lab_check": "Pairs of a substitutional and an interstitial guest missed our mark against measurements. For O with Ti, V and Ta in Nb, r²SCAN binds too weakly by 0.19, 0.14 and 0.24 eV (27, 25 and 80%), so its mean error is 37% of their mean binding, where the mark was 30%. The signs and the order are right. Those measurements (Lauf and Altstetter, Acta Metall. 27, 1979) rest on a model of trapping in alloys of a few per cent. No other host, and no interstitial but O, was checked.", "known_errors": "The cell's size is probably the largest error. Going from 108 to 256 atoms moved r²SCAN's binding energy of the closest pair by 0.004 eV (2%) for Al–Al in Cu and 0.005 (10%) for Cu–Cu in Al, but by 0.08 (48%) for Ti–O in Al, whose greatest fell by 0.06 (60%). So one of under about 0.1 eV may be the cell's, even where the methods agree. Relaxing at the coarser settings can leave 0.02 eV, which is 20% of a weak binding of 0.1 eV. In five cases, denser meshes moved r²SCAN's by up to 0.024 eV (at most 14% of a case's largest), and the other two methods', with the shared correction, by up to 0.04 (at most 42%). In two, a higher cutoff with harder datasets moved them by up to 0.008 eV (5%). Those tests moved a lone guest's relaxation volume by up to 1.3 Å³ (20%). A harder search with the same potential, from another seed, found no lower pair in 6 of 6 cases. All these tests were in Al or Cu, but for one of the self-consistent mesh in Mo. Halving the smearing moves a binding energy by 0.005 eV on average (5% of a weak one), and by up to 0.025. No second code has repeated these values.", "host's_volume_per_atom_Å³": {"r²SCAN": 15.7, "PBEsol": 15.36, "RPBE": 16.04}, "lone_guests_in_r²SCAN": {"Mg": {"site": "in place of Mo", "neighbours_Å": "8 Mo at 2.78, 6 Mo at 3.13", "off_its_site_Å": 0.0, "Bader_charge": 1.51, "relaxation_volume_Å³": 0.9, "principal_elastic_dipoles_eV": [1.6, 1.6, 1.6]}, "N": {"site": "between the sites", "other_sites_tried_eV_above_it": {"off-centre in a vacancy of Mo": 1.09}, "neighbours_Å": "2 Mo at 1.94, 4 Mo at 2.19", "Bader_charge": -1.51, "relaxation_volume_Å³": 8.0, "principal_elastic_dipoles_eV": [6.7, 6.7, 27.5]}}, "pairs": [{"distance_Å": 1.91, "binding_energy_eV": {"r²SCAN": 0.715, "PBEsol": 0.603, "RPBE": 0.55}, "of_which_the_corrections_eV": {"for_images": -0.011, "to_the_densest_mesh": -0.039}, "r²SCAN": {"shared_neighbours": 4, "change_in_relaxation_volume_Å³": -2.4, "host's_largest_move_Å": 0.32, "Mg": {"neighbours_Å": "4 Mo at 2.64, 1 Mo at 2.83, 4 Mo at 2.90", "off_its_site_Å": 0.36, "Bader_charge": 1.52}, "N": {"neighbours_Å": "1 Mo at 1.93, 4 Mo at 2.18", "Bader_charge": -1.58}}}, {"distance_Å": 2.25, "binding_energy_eV": {"r²SCAN": 0.464, "PBEsol": 0.413, "RPBE": 0.428}, "of_which_the_corrections_eV": {"for_images": 0.003, "to_the_densest_mesh": -0.012}, "r²SCAN": {"shared_neighbours": 4, "change_in_relaxation_volume_Å³": 0.2, "host's_largest_move_Å": 0.35, "Mg": {"neighbours_Å": "4 Mo at 2.80, 2 Mo at 2.82, 2 Mo at 2.92, 2 Mo at 3.08", "off_its_site_Å": 0.06, "Bader_charge": 1.53}, "N": {"neighbours_Å": "2 Mo at 1.93, 1 Mo at 2.11, 2 Mo at 2.19", "Bader_charge": -1.56}}}, {"distance_Å": 3.51, "binding_energy_eV": {"r²SCAN": 0.259, "PBEsol": 0.247, "RPBE": 0.232}, "of_which_the_corrections_eV": {"for_images": 0.006, "to_the_densest_mesh": -0.006}, "r²SCAN": {"shared_neighbours": 2, "change_in_relaxation_volume_Å³": 0.0, "host's_largest_move_Å": 0.37, "Mg": {"neighbours_Å": "2 Mo at 2.77, 2 Mo at 2.78, 2 Mo at 2.79, 2 Mo at 2.80, 3 Mo at 3.12", "off_its_site_Å": 0.01, "Bader_charge": 1.51}, "N": {"neighbours_Å": "2 Mo at 1.94, 2 Mo at 2.17, 2 Mo at 2.20", "Bader_charge": -1.52}}}], "greatest_binding_energy_of_these_eV": {"r²SCAN": 0.715, "PBEsol": 0.603, "RPBE": 0.55}, "the_methods'_agreement": {"the_closest_form": "attracts in r²SCAN, PBEsol and RPBE", "each_method's_lowest_form": "attracts in r²SCAN, PBEsol and RPBE", "methods_that_prefer_another_form_than_r²SCAN's_by_over_0.02_eV": "none"}, "pairing_constant": {"about": "The number of pairs over the product of the lone guests' numbers, all three counted per host atom, in a dilute solution at equilibrium. It's summed over the listed forms that bind, each by its number of orientations, and has no vibrational or magnetic entropy, so it's good only to an order of magnitude at best. It's less sure where a lone guest rattles on its site, as F does in Cu, whose 24 orientations could as well count as one. The guests may not move fast enough to reach it.", "log10_at_100_°C": {"r²SCAN": 10.0, "PBEsol": 8.4, "RPBE": 7.7}, "log10_at_400_°C": {"r²SCAN": 5.7, "PBEsol": 4.9, "RPBE": 4.5}}, "atoms_near_r²SCAN's_lowest_pair_Å": "Mg 0.00 0.00 0.00; N 0.00 -1.91 0.00; Mo 0.00 -3.83 0.00; Mo -1.54 -1.92 1.54; Mo 1.54 -1.92 -1.54; Mo 1.54 -1.92 1.54; Mo -1.54 -1.92 -1.54; Mo 1.63 1.29 1.63; Mo -1.63 1.29 1.63; Mo -1.63 1.29 -1.63; Mo 1.63 1.29 -1.63; Mo 0.00 2.83 0.00; Mo 3.15 -0.33 0.00; Mo -3.15 -0.33 0.00; Mo 0.00 -0.33 3.15; Mo 0.00 -0.33 -3.15", "doubts": ["Some of these results are doubtful; see the notes after them."], "notes_on_the_results": {"doubts": ["r²SCAN's binding energy is still +0.26 eV in the farthest form, so further shells, and the guests' periodic images, may matter too."]}, "run_times": ["a reference's energy against its size, by r²SCAN in VASP (1 atoms): 62 s on 32 vCPUs (AMD EPYC).", "a reference's energy against its size, by PBEsol in VASP (1 atoms): 46 s on 32 vCPUs (AMD EPYC).", "a reference's energy against its size, by RPBE in VASP (1 atoms): 48 s on 32 vCPUs (AMD EPYC).", "a relaxation by r²SCAN at the quick settings, in VASP, 9 runs (108 to 109 atoms): 2,053 to 11,384 s each on 32 vCPUs (AMD EPYC, Intel Xeon).", "the strained host, for its stiffness, by r²SCAN in VASP, 6 runs (1 atoms): 311 to 1,766 s each on 32 vCPUs (AMD EPYC).", "tests of the perfect cell for a distortion and a moment, by r²SCAN in VASP (108 atoms): 12,443 s on 32 vCPUs (AMD EPYC).", "a single point by r²SCAN at the final settings, and on a denser mesh with its density held, in VASP, 7 runs (108 to 109 atoms): 4,487 to 16,227 s each on 32 vCPUs (AMD EPYC).", "a search with the learned potential PET-MAD, 6 runs: 26 to 112 s each on 8 vCPUs (AMD EPYC, Intel Xeon).", "a single point by PBEsol at the final settings, in VASP, 6 runs (108 to 109 atoms): 833 to 2,035 s each on 32 vCPUs (AMD EPYC, Intel Xeon).", "a single point by RPBE at the final settings, in VASP, 6 runs (108 to 109 atoms): 672 to 2,204 s each on 32 vCPUs (AMD EPYC, Intel Xeon)."]}